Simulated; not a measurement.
{"formula": "Ni2CoSe2", "space_group": "Ibam", "property": "electric field gradients and quadrupole couplings", "method": {"name": "r²SCAN", "program": "our DFT code", "known_error": "In our tests on 74 crystals, none a known magnet or with a U, 83 quadrupole couplings lay typically 10% from the measured ones, but small ones can be far off, and in four salts with nearly degenerate d orbitals Fe's Mössbauer splittings were mostly 1.6 to 3 times too large."}, "notes": ["The gradients are for atoms at rest. Vzz is the tensor's principal value of largest size. A coupling is the size of eQVzz/h, for the isotope's tabulated quadrupole moment Q (Stone, IAEA, INDC(NDS)-0833, 2021).", "The gradient at Ni is less sure than the known error says. In our repeats of gradients over 0.3 × 10²¹ V/m² that passed our other checks, our DFT code's and VASP's sizes differed by over a quarter at 17 of 48 sites of Ni and 12 of 44 of Ir, against 4% of all others.", "The gradients are those of the magnetic state, whose order, uneven filling of the orbitals or slight distortion can give a site a gradient or an asymmetry that the structure's symmetry forbids. Where it makes a site's atoms differ, the largest is given. An NQR line leaves out the hyperfine field of that order, which would split it."], "caution": "Some of these results are doubtful; see the notes after them.", "values": {"sites": {"Ni": {"Vzz_1e21_V_per_m2": -2.52, "asymmetry": 0.81, "isotope": "61Ni", "quadrupole_coupling_size_MHz": 9.87, "highest_NQR_line_MHz": 5.44}, "Co": {"Vzz_1e21_V_per_m2": 2.06, "asymmetry": 0.2, "Vzz_axis": "along b", "isotope": "59Co", "quadrupole_coupling_size_MHz": 21.0, "highest_NQR_line_MHz": 4.47}, "Se": {"Vzz_1e21_V_per_m2": 4.48, "asymmetry": 0.32}}}, "structure": {"cell": {"a": 5.741, "b": 9.827, "c": 4.882}, "sites": [["Ni", "8j", 0.1331, 0.3892, 0], ["Co", "4a", 0, 0, 0.25], ["Se", "8j", 0.2367, 0.1428, 0]], "relaxed_in": "r²SCAN", "starting_structure": "a calculated one from the Alexandria database"}, "ground_state": {"method": "r²SCAN", "program": "our DFT code", "energy_above_hull_meV_per_atom": 128, "magnetic_order": "antiferromagnetic"}, "notes_on_the_results": {"notes": ["By Löwdin's projections, Co's d orbitals hold 8.01 electrons, and dxy + dx²−y² − (dxz + dyz)/2 − dz² is +0.01, with z along the axis of Vzz. These counts move charge from anions to cations, so they compare only between sites with like neighbours, and to about 0.03 electron. A positive imbalance makes Vzz more positive, but uneven p orbitals, which aren't counted, often outweigh it.", "At Ni and Se, a coarser mesh of k-points may change the gradient by up to a quarter, or by 0.04 × 10²¹ V/m² where it is small.", "Where the asymmetry is near 1, Vzz's sign and axis say little.", "The remaining notes are on the crystal's structure and ground state.", "DFT often gives a metal weak moments that the real one lacks, so this one's may not be real."]}, "run_times": {"this_property": ["Our DFT code, r²SCAN single point with electric field gradients, 2 runs (20 atoms, spin-polarised): 2.0 min (320 k-points) and 3.3 min (700 k-points) on 16 vCPUs (AMD EPYC).", "Our DFT code, r²SCAN single point (20 atoms, 360 k-points, spin-polarised): 2.6 min on 16 vCPUs (AMD EPYC).", "Together these used 2.1 vCPU-hours."]}}